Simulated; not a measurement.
{"formula": "Mg2GeO4", "space_group": "Fd-3m", "property": "point defect", "of": {"defect": "Al on Mg's site"}, "method": {"name": "HSE06 supercell at one k-point, with the atoms held where r²SCAN left them after a search in PBEsol, and corrected for its size", "program": "VASP 6.6.1, with our DFT code for the band gap and the permittivities, and pydefect 0.10.1 for the correction", "known_error": "Twenty donors' levels were 0.13 eV from measured ones on average, but the eight deeper than 0.1 eV were 0.3 off and the worst 1.2."}, "notes": ["Charges from +1 to −1 were calculated, in a supercell of 84 atoms whose images lie 10.1 Å apart. There, at one mean-value k-point, away from Γ, VASP relaxed seven defect structures with PBEsol, and then, with r²SCAN, the best at each charge that the defect held. A relaxation stops, often at its first step in the second functional, once it is predicted to gain under 4 meV more in the first or 8 meV in the second, and that gain is counted. One that runs out of steps may have up to 50 meV left. The size correction (after Kumagai and Oba) uses a static permittivity of 8.0.", "Only the nearest neighbours are listed, so longer bonds may be left out.", "The remaining notes are on the crystal's structure and ground state.", "The measured crystal that matches it was made under high pressure, and may be only metastable at normal pressure.", "The gap in r²SCAN is typically 20 to 30% too narrow, by our tests."], "caution": "Some of these results are doubtful; see the notes after them.", "structure": {"origin_choice": 2, "cell": {"a": 8.248}, "sites": [["Mg", "16c", 0, 0, 0], ["Ge", "8b", 0.375, 0.375, 0.375], ["O", "32e", 0.2502, 0.2502, 0.2502]], "relaxed_in": "r²SCAN", "starting_structure": "a measured one from the Crystallography Open Database"}, "values": {"host_band_gap_eV": 5.22, "stable_charges": [1, 0], "further_charges_may_be_stable": true, "transition_levels": [{"charges": "+1/0", "above_valence_band_eV": null, "below_conduction_band_eV": null}]}, "ground_state": {"method": "r²SCAN", "program": "our DFT code", "energy_above_hull_meV_per_atom": 0, "magnetic_order": "none"}, "notes_on_the_results": {"notes": ["VASP then ran HSE06 on two of the defect's structures and on the perfect cell, with the atoms held. Those are the states that were stable in r²SCAN or might become so, and the hybrid hasn't tested any other charge. The valence-band top is the perfect cell's highest level, moved by r²SCAN's step from its k-point to the true top, and the gap of 5.2 eV is HSE06's by our DFT code.", "As the Fermi level rises through the gap, the defect's charge goes from +1 to 0. (+1/0) isn't settled: at a charge of 0, the study in r²SCAN, with self-interaction taken out, traps its electron, and the hybrid binds it less than that study does, and by under 0.6 eV if at all, on a structure from that study. It isn't known whether the defect can turn negative.", "Counting from the valence-band top, the study from r²SCAN's energies, in the same gap, has (+1/0) at 4.69 eV. That study's energy at a charge of 0 isn't plain r²SCAN's, whose self-interaction tends to spread a carrier. The trapped electron's energy is taken from its orbital, as calculated in the same structure without that carrier. Not all of that study's levels are settled.", "At a charge of +1, it has 6 O at 1.94 Å, where Mg had 6 O at 2.06 Å.", "With self-interaction taken out, the study in r²SCAN traps an electron 0.53 eV from the conduction-band bottom, at a charge of 0. Methods can differ by half an eV or more on such a carrier, even on one structure.", "These further numbers aren't settled. A state at a charge of 0 isn't counted, since a carrier is bound less than in r²SCAN with its self-interaction taken out. If it is counted, then by HSE06's own states, at +1 and 0, (+1/0) lies 0.23 eV inside the conduction band.", "No starting structure put a second electron into the first one's distortion, so a state with two may lie lower than any here, which would deepen its level or add one.", "HSE06 often makes so wide a gap too narrow, by a few tenths of an eV or, in the widest, by over 2 eV, so levels may lie further from one edge or both than is given, and one just inside the true gap may be missed.", "The remaining notes are on the crystal's structure and ground state.", "Learned potentials relaxed some other structures of this formula and put them higher, and DFT didn't calculate them, so one may still be lower."]}, "run_times": {"this_property": ["Our DFT code, r²SCAN single point (14 atoms, 4×4×4 k-mesh): 2 s on 4 vCPUs (AMD EPYC).", "Our DFT code, HSE06 single point (14 atoms, 4×4×4 k-mesh): 8 s on 16 vCPUs (AMD EPYC).", "Our DFT code, r²SCAN single point with band energies (14 atoms, 5×5×5 k-mesh, bands at 4 k-points): 2 s on 4 vCPUs (AMD EPYC).", "Our DFT code, r²SCAN DFPT Γ-point phonons, permittivity and Born charges with their ground state (14 atoms, 4×4×4 k-mesh, 4×4×4 k-mesh for the field's response in a reduced basis): 1.7 min on 16 vCPUs (Intel Xeon).", "pydefect, finite-size charge corrections, 10 runs: 1 to 2 s each on 4 vCPUs, summing to 19 s.", "Its runs, timed or not, include those on the perfect crystal, and the semilocal search for the defect's structures."]}}